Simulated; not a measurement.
{"formula": "YCo2", "space_group": "P6/mmm", "property": "magnetocrystalline anisotropy and orbital moments", "method": {"name": "r²SCAN with spin–orbit coupling, in the projected form, by second variation, summed by tetrahedra", "program": "dft", "known_error": "On 20 ferromagnetic metals in our tests, given their measured structures and orders, it had the measured easy direction for 16 and the anisotropy constant within a factor of two for 10, but another order can reverse its sign. r²SCAN has no unique form for spins that can tilt. On 60 random magnets with small cells, in the DFT code but with smearing, older PAW data and coarser k-meshes, the spin–orbit part in its multicollinear form, which we trust less, differed from the projected form's by a median of 21%, and had the other sign for 6. In the projected form, second variation came within 10% of self-consistent runs for 56 of the 58 of those that had both."}, "notes": ["The anisotropy is for 0 K, and includes the dipolar energy. We haven't tested the orbital moments against measurements.", "The remaining notes are on the crystal's structure and ground state.", "r²SCAN puts the magnetic metals Cr, Fe and Co too low in energy beside many of their compounds, so one that has been made can seem unstable, most of all where that element is among its competing phases.", "r²SCAN can give a metal moments that are too large, or that the real one lacks, and can choose the wrong order."], "values": {"anisotropy_constant_MJ_per_m3": -0.55, "anisotropy_energy_meV_per_magnetic_atom": -0.09, "easy_plane_at_right_angles_to": "c", "direction_is_clear_of_the_k_point_error": true, "orbital_moments_μB": {"spins along c": {"Co": 0.054}, "spins along a": {"Co": 0.066}}}, "structure": {"cell": {"a": 3.881, "c": 4.041}, "sites": [["Y", "1a", 0, 0, 0], ["Co", "2d", "1/3", "2/3", 0.5]], "relaxed_in": "r²SCAN", "starting_structure": "a calculated one from the Alexandria database"}, "ground_state": {"method": "r²SCAN", "program": "dft", "energy_above_hull_meV_per_atom": 23, "magnetic_order": "antiferromagnetic"}, "notes_on_the_results": {"notes": ["In the calculated order, spins are parallel out to 3.88 Å, and opposed in all of the Co–Co pairs at 4.04 Å and in none at 4.48 Å. The real crystal's pattern can be another.", "Spin–orbit coupling is added to the collinear state by second variation. In r²SCAN the spin moments within atomic spheres are Co ±1.64 μB.", "The spins lie in the plane at right angles to c. Along c they cost 0.090 meV per magnetic atom more, so K = −0.55 MJ/m³, to within about 0.02 from the k-points and how they are summed.", "In meV per magnetic atom, the energy along a less that along c is made of −0.034 from spin–orbit coupling in second variation with smearing, −0.007 from removing the smearing and −0.048 from the dipolar fields between the atoms (without a sample's shape). Half the change in each element's spin–orbit energy is Y −0.010, Co −0.023. That splits what two elements cause together equally between them, and would add up to the first part if second order were exact.", "Orbital moments are means over a site's atoms, projected on orthogonalised (Löwdin) atomic orbitals, in second variation, and positive where parallel to the atom's spin.", "The dipolar part is summed over the spin density of the run without spin–orbit coupling. It leaves out each atom's field on itself, taking an atom to be all the points that lie nearest to it. With touching spheres as the atoms, it would be −0.053 meV per magnetic atom, in place of −0.048.", "In its projected form, r²SCAN sees the spin density only along the direction that is being tested, so a tilt of the spins away from that direction has no exchange field.", "The finest k-mesh has 4,000 points. The directions' energies are summed on it by tetrahedra, which have no smearing but converge more slowly with the k-mesh. The density, the spin and orbital moments and the elements' shares have a Gaussian smearing of 0.1 eV. The PAW data and the cutoff, of 561 eV, are the defaults of the DFT code."]}, "run_times": {"this_property": ["r²SCAN single point (6 atoms, 500 k-points, spin-polarised): 12 s on 4 vCPUs (Intel Xeon).", "NumPy and SciPy, dipolar sum over the spin density: 3 s on 4 vCPUs (Intel Xeon).", "r²SCAN single point with force-theorem magnetic anisotropy, continued from the converged state (6 atoms, 500 k-points, 4,000-point k-mesh for the non-self-consistent bands, spin-polarised): 99 s on 4 vCPUs (Intel Xeon).", "Together these used 7.6 vCPU-minutes."]}}